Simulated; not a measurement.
{"formula": "SrCa3Cu2O6", "space_group": "Cm", "property": "electronic permittivity and Born charges", "method": {"name": "HSE06 perturbation theory, with the ions held, on the structure from r²SCAN, in its magnetic order and averaged over that order's domains", "program": "dft", "known_error": "In our tests of HSE06 on 15 magnetic insulators, beside four in which it gave no value or didn't finish, the electronic permittivity was typically 6% from the measured one, and no crystal's mean error was much over 10%, except in two compounds of Eu, whose values were 20 and 51% too high."}, "notes": ["The indices and the reflectance, at normal incidence, hold well below the gap and above the vibrations, and the polarisability is by Clausius and Mossotti's relation. A single permittivity is a mean over directions, and the single index and the reflectance follow from the mean electronic permittivity. The principal indices are listed lowest first, and the birefringence is their spread.", "Tensors have x along a and y in the plane of a and b, and a Born tensor is that of the atom at its site's listed position, with a row for each direction of the field. An element's sites are numbered in the structure's order.", "The structure's stability wasn't tested in HSE06.", "The remaining notes are on the crystal's structure and ground state.", "r²SCAN can choose the wrong magnetic order, or give one to a crystal that really has none."], "caution": "Some of these results are doubtful; see the notes after them.", "values": {"electronic_permittivity": 4.18, "refractive_index": 2.04, "principal_refractive_indices": [1.881, 2.051, 2.191], "birefringence": 0.31, "reflectance_below_the_gap": 0.118, "electronic_polarisability_Å3_per_formula_unit": 19.1, "electronic_permittivity_tensor": [[4.16, 0, 0.17], [0, 4.8, 0], [0.17, 0, 3.58]], "born_charges_e": [{"site": "Sr", "mean": 2.46, "tensor": [[2.53, 0, 0], [0, 2.31, 0], [0, 0, 2.54]]}, {"site": "Ca1", "mean": 2.4, "tensor": [[2.46, 0, 0.01], [0, 2.32, 0], [0.01, 0, 2.42]]}, {"site": "Ca2", "mean": 2.4, "tensor": [[2.44, 0, 0], [0, 2.27, 0], [-0.01, 0, 2.48]]}, {"site": "Ca3", "mean": 2.38, "tensor": [[2.49, 0, 0.01], [0, 2.25, 0], [0.01, 0, 2.41]]}, {"site": "Cu1", "mean": 1.59, "tensor": [[1.87, 0, 0.46], [0, 2.45, 0], [0.44, 0, 0.45]]}, {"site": "Cu2", "mean": 1.61, "tensor": [[1.92, 0, 0.38], [0, 2.44, 0], [0.4, 0, 0.47]]}, {"site": "O1", "mean": -2.04, "tensor": [[-1.54, 0, -0.04], [0, -2.99, 0], [-0.04, 0, -1.6]]}, {"site": "O2", "mean": -2.04, "tensor": [[-1.59, 0, 0.04], [0, -3.0, 0], [0.05, 0, -1.54]]}, {"site": "O3", "mean": -2.21, "tensor": [[-2.64, 0, -0.22], [0, -2.05, 0], [-0.22, 0, -1.96]]}, {"site": "O4", "mean": -2.21, "tensor": [[-2.66, 0, -0.19], [0, -2.05, 0], [-0.19, 0, -1.92]]}, {"site": "O5", "mean": -2.16, "tensor": [[-2.62, 0, -0.25], [0, -1.96, 0], [-0.26, 0, -1.89]]}, {"site": "O6", "mean": -2.17, "tensor": [[-2.65, 0, -0.19], [0, -1.99, 0], [-0.19, 0, -1.87]]}]}, "structure": {"cell": {"a": 12.707, "b": 3.81, "c": 6.638, "beta": 105.09}, "sites": [["Sr", "2a", 0, 0, 0], ["Ca", "2a", -0.0013, 0, 0.4995], ["Ca", "2a", 0.2966, 0, 0.1508], ["Ca", "2a", 0.2977, 0, 0.6468], ["Cu", "2a", 0.6478, 0, 0.8145], ["Cu", "2a", 0.6495, 0, 0.334], ["O", "2a", 0.1521, 0, 0.3342], ["O", "2a", 0.151, 0, 0.816], ["O", "2a", 0.4887, 0, 0.2563], ["O", "2a", 0.4881, 0, 0.7321], ["O", "2a", 0.8043, 0, 0.9033], ["O", "2a", 0.8082, 0, 0.4039]], "relaxed_in": "r²SCAN", "starting_structure": "a calculated one from the Materials Project"}, "ground_state": {"method": "r²SCAN", "program": "dft", "energy_above_hull_meV_per_atom": 11, "magnetic_order": "antiferromagnetic"}, "notes_on_the_results": {"notes": ["Where the gap without exact exchange is narrow or closed, as it is here, HSE06's electronic permittivity can be far off.", "The remaining notes are on the crystal's structure and ground state.", "Without a U, the gap in r²SCAN of a compound with moments on an open d shell can be several times too narrow."]}, "run_times": {"this_property": ["HSE06 single point (24 atoms, 36 k-points, spin-polarised): 47 s on 16 vCPUs (AMD EPYC).", "HSE06 DFPT permittivity and Born charges with their ground state (24 atoms, 36 k-points, further k-points of its own for the field's response, spin-polarised): 15 min on 32 vCPUs (Intel Xeon).", "Together these used 8.3 vCPU-hours."]}}